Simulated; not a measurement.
{"formula": "OsAl2", "space_group": "I4/mmm", "property": "relaxed structure and ground state", "method": {"name": "vdW-DF-cx", "program": "VASP 6.6.1", "in_general": "The crystal is relaxed with density functional theory in VASP, a plane-wave PAW code, using vdW-DF-cx, a nonlocal van der Waals functional, with spin. DFT starts from a learned potential's guess (PET-MAD or PET-OMat) where that lies near the starting structure, and from the starting structure too where the guess goes far. A few collinear magnetic orders are tried wherever a moment survives, and the relaxation keeps the starting symmetry unless such an order lowers it. All this is at 0 K, for perfectly ordered crystals, without zero-point energy, spin–orbit coupling or a Hubbard U. VASP gives the energies, forces and stresses, and our own optimiser moves the atoms and the cell, with the stress corrected for the finite cutoff."}, "structure": {"cell": {"a": 3.164, "c": 8.311}, "sites": [["Os", "2a", 0, 0, 0], ["Al", "4e", 0, 0, 0.3385]], "relaxed_in": "vdW-DF-cx", "starting_structure": "a calculated one from the Materials Project", "before_relaxation": {"space_group": "I4/mmm", "cell": {"a": 3.155, "c": 8.303}, "sites": [["Os", "2a", 0, 0, 0], ["Al", "4e", 0, 0, 0.3387]]}}, "values": {"volume_Å3_per_atom": 13.87, "density_g_per_cm3": 9.75, "formation_energy_eV_per_atom": -0.53, "band_gap_eV": 0.29, "least_direct_gap_eV": 1.22, "magnetic_order": "none"}, "notes_on_the_results": {"notes": ["Relaxed OsAl₂: space group I4/mmm, 3 atoms in the primitive cell, 13.87 Å³ per atom, 9.75 g/cm³", "Neighbours: Os has 10 Al (8 at 2.61 and 2 at 2.81 Å) and 4 Os at 3.16 Å. Al has 5 Os (4 at 2.61 and 1 at 2.81 Å) and 5 Al at 2.68 Å.", "Formation energy: −0.530 eV per atom, from hcp Os (space group P6_3/mmc) and fcc Al (space group Fm-3m).", "Magnetism: no moments survive from a start with parallel spins.", "Band gap (vdW-DF-cx): 0.29 eV, indirect, from a point near k = (0.22, 0.22, 0) to a point near k = (0.32, 0.32, 1). The least direct gap is 1.22 eV, at a point near k = (0.5, 0.37, 0.5). Here k is in the reciprocal axes of the conventional cell."]}, "run_times": {"this_calculation": ["VASP, vdW-DF-cx single point, 2 runs (3 atoms): 13 s (128 k-points, spin-polarised, light settings) and 13 s (512 k-points) on 16 vCPUs.", "The learned potential PET-OMat, finite-difference Hessian to precondition DFT's relaxation (3 atoms): 10 s on 4 vCPUs (AMD EPYC).", "VASP, vdW-DF-cx relaxation (3 atoms, 200 k-points, 4 steps): 31 s on 16 vCPUs (AMD EPYC).", "VASP, vdW-DF-cx single point with band energies (3 atoms, 512 k-points, bands at 384 k-points): 33 s on 16 vCPUs (Intel Xeon).", "Together these used 25 vCPU-minutes."]}}